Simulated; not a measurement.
{"film": "Rh", "face": "Rh(111)", "precursor": "Rh(C2H4)2Cp", "co_reactants": ["NH3"], "abbreviations": {"CpH": "cyclopentadiene, C5H6", "Cp": "cyclopentadienyl, C5H5"}, "about": "A calculated cycle of thermal atomic layer deposition (ALD), in growth on one face of the film itself, so it says nothing of nucleation on another material. Its values are calculated, and use a measurement only where they say so. The precursor and the process may never have been tried, and volatility wasn't calculated. * marks an adsorbed species, (g) a gas and (s) a solid. Formulas show which atoms are joined, and no multiple bonds.", "caveat": "In rev-vdW-DF2's tests of this slab with Cl, CO and an adatom, a finer k-mesh than the energies' moved an energy of adsorption by up to 0.01 eV (0.6%), a wider cell (where the site was the same) by 0.04 eV (2.1%), and more held layers by 0.06 eV (3.0%), where the percentages are of those energies' mean size. The clean slab has no moment in rev-vdW-DF2, but r²SCAN+rVV10 has a magnetic state that is 3 meV an atom lower, which isn't used.", "series": ["Thermal ALD on Rh(111) with NH3, in which the metal's precursor changes", "Thermal ALD on Rh(111) from Rh(C2H4)2Cp, in which the co-reactant changes", "Thermal ALD from Rh(C2H4)2Cp and NH3, in which the film or its face changes"], "conditions": "Rh(C2H4)2Cp at 10 Pa for 2 s, then NH3 at 100 Pa for 10 s, each followed by 5 s in vacuum.", "method": {"slab": "The slab was cut from the crystal at rev-vdW-DF2's lattice (a = 3.811 Å), and is 6.6 Å thick, with its lowest 50% of atoms held.", "dft": "Plane-wave PAW DFT in our DFT code. Each adsorbed fragment and each step was calculated alone on a slab about 11 to 14 Å wide. Learned potentials proposed poses and paths, and rev-vdW-DF2 gave the structures and the adsorbates' harmonic vibrations. r²SCAN+rVV10, optB88-vdW and RPBE are single points on those. optB88-vdW is close kin to rev-vdW-DF2, so their agreement shows little. RPBE has no dispersion, and can leave a molecule unbound on those structures, which acts as a false barrier to its landing, so its kinetics means little for bulky precursors.", "network": "The steps were listed by rule: the loss of each ligand, the scissions of small fragments, chosen transfers of H and of ligands, and the ways to volatile products. A step outside that list may be faster. A metal complex or silane that any of our cycles doses is taken only in the pose in which it lands, even where a step makes it on the face. Some have a form that is lower by 0.2 to about 2 eV, so such a step can be far too slow. A larger ligand breaks down only by the one or two routes that a rough search with the learned potential PET-MAD found easiest, and takes H in one order. That choice matters: for one Ru precursor, adding other cycles' carbon fragments cut the growth 7 to 600 times, and the precursor's own deposition thousands of times.", "rates": "Harmonic transition-state theory, on the adsorbates' own modes less a saddle's lowest, with those under 50 cm⁻¹ raised to that, and ideal gases with their full entropy. There's no tunnelling, and equivalent paths count once. Diffusion and a molecule's landing in its adsorbed state are assumed to have no barrier. An atom joins or leaves a solid, with no barrier, as a bare adatom. On a flat face a lone one usually lies well above the solid, so the last ligand may leave more easily at a real step or island. A metal atom can also do so with one of the face's O, as at a kink, and in a further run with one halogen. Either can give etching, which may or may not be real. Where DFT's layers of a compound film's own elements, or of Al or Zn, gather into islands, atoms also pass straight between those and the solids, which can speed etching as well as growth, though a step's values are a lone adatom's. Other atoms first have to leave theirs.", "simulation": "Our own mean-field rate equations, with 15 sites a nm² and nothing fitted to measurements, ran from the clean face for up to 100 cycles. Residues can go on building up for thousands, so even a growth that isn't marked as still changing may later fall, or stop. By-products never return, one with a metal, Si or B but no C or H leaves no faster than its vapour pressure in that functional allows (where it isn't also a reactant, and the calculated solids and 100 Pa of O2 can make it up; RPBE's is often many powers of ten above the others', and can give false etching), and the face keeps its structure. In a cycle, residues stay on top and block the face, and a solid that their chemical potentials favour is only noted. The precursor was also run by itself, on the steps that all its cycles on this face share, and once more with its metal's carbides, nitrides, oxides and phosphides free to grow and one atomic layer of the film within reach. Any carbon of its own can also become graphite, with no barrier, in a third such run, and in no other. In those three its own O, and its N except on a nitride, are crowded as its other fragments are. No other solid has a surface of its own, so the model can miss the growth of an oxide that ends a real window. The cycles ended sooner only where they repeated exactly, or were very slow to integrate. Any others are marked as still changing if their deposit varied by over 5% plus 0.005 atoms a nm² in the last 30, unless they swing. A swing's mean can depend on the time steps. Bare foreign adatoms that are under 1e-20 a site name no solid, unless the face also holds islands of them, or bare carbon chains.", "crowding": "A fragment's binding weakens as in DFT's layers of it, or of one with the same two or more atoms other than H, and steeply beyond the densest, which a small cell can make too sharp for a large ligand. Any other, and NH3, is raised by the layer's spreading pressure times its van der Waals footprint, and if it's volatile by at most its binding. Any attraction in DFT's layers is left out, unless single atoms gather into islands. A gas with a calculated vapour pressure counts as volatile above 1e-4 Pa, a sharp switch that can itself start or stop the growth. Only this cycle's own layers lend their curves, so another cycle on this face may crowd the same fragment differently. A molecule that may lie on top of the layer takes almost no room, so one that evaporates slowly can pile up past a layer. A metal complex's saddle is raised as its reactants are, and any other by the mean of its two sides. There are no hydrogen bonds between unlike species, so NH3 and H2O are hindered too much. In 5678 of our rev-vdW-DF2 calculations of a fragment or a saddle in a layer of another, made after this rule was chosen, the mean rise was 0.52 eV, and 0.80 eV by this rule, whose mean error was 0.50 eV (77% of the rises' mean size). 40% of those layers were of O, CO, Cl or F, and 75% on pure metals. A full layer can jam, since a step's products need their whole size in it, which can give a false lack of growth. Growth can be very sensitive to those sizes: making one residue 7% smaller cut one cycle's a hundredfold, and giving fragments that differ only in H their own sizes, in place of one, moved some onsets by over 200 K, in several functionals alike. The model also assumes that H crowds only H, that bare metal atoms crowd only each other, that a co-reactant's own O, N, halogen, Si, B, Al or Zn species crowd only each other (but for O beside a halide or oxide precursor), and that all the rest crowd each other. In DFT's layers those groups do crowd each other. The assumption stands in for a real layer's defects and for reactions on top of it, so the groups' amounts can add up to more than a real face holds. One further run has a single group. Where a layer was calculated in two cells, and its lone fragment binds more strongly in the wider one than in the narrower, that gain is left out, as is any smaller repulsion."}, "checks_against_measurements": ["This model missed our pass mark against published processes (70% of each outcome right, and temperatures within 50 K, better than guessing their median and 75% in order). So did an earlier version, whose cases guided its changes. It ran at its own doses, on flat faces, and is fitted to no case, but wasn't built blind to any. Growth counted, self-limited or not, at any temperature that the paper tried, unless one foreign solid stayed favoured. The figures are rev-vdW-DF2's. Its new cases are too few for a pass. Of 6 processes that grew the metal, it grew it in 3, but all of those are just old cases with one more dose. In 6 that grew an oxide or a nitride, it grew no metal, but nothing else either. For 7 precursors, its temperatures of decomposition were a mean 219 K from the published ones (42% of the absolute temperature; +162 K with its sign), or 120 K (23%; +40 K) if their carbon can become graphite, against 85 K for guessing their median. Many of the published ones are only upper bounds, and one is disputed. On the old cases, which are no test of the changes, it grew the metal in 19 of the 24 that did (RPBE in 4, and rev-vdW-DF2 in 2 if every adsorbate crowds every other), and wrongly in 3 of the 11 that didn't. It was off by 78 K (16%; +58 K) in 18 lowest reported temperatures of growth, against 47 K for guessing, and by 267 K (50%; +255 K) in 8 of decomposition, or 126 K (24%; +37 K) with graphite, against 86 K. Temperatures outside 50 to 650 °C count as those ends, and without graphite 9 of the 15 precursors didn't decompose below 650 °C. Most of the processes that grew the metal burn the ligands of Ru, Rh or Ir, and none confirms the model's growth from a chloride, or of a silicide or an aluminide.", "Against the tabulated enthalpies of 26 whole reactions of 12 precursors (halides, carbonyls and RuO₄), for each molecule of precursor, the mean absolute error was 1.57 eV (47% of the mean size) in rev-vdW-DF2, 1.59 (47%) in r²SCAN+rVV10, 1.94 (57%) in optB88-vdW and 1.76 (52%) in RPBE. Every one was too far uphill in every method, so the methods' spread doesn't show this error. VASP repeated three of them in all but RPBE, and was a further 0.05 to 0.36 eV uphill (2% to 13% of the error). In rev-vdW-DF2, 93 differences between them of over 0.3 eV (5.1 on average) were 15% off, and 95% had the right sign. So rev-vdW-DF2 missed our pass mark (0.5 eV and 15%). For 3 that burn two precursors' ligands, the mean absolute error was 5.53 eV (8.9% of the mean size) in rev-vdW-DF2, 4.46 (7.1%) in r²SCAN+rVV10, 5.67 (9.1%) in optB88-vdW and 4.88 (7.8%) in RPBE. So rev-vdW-DF2 missed our pass mark (the same).", "Against 15 barriers of small molecules on Ru, Rh, Ir and NiAl, derived from measurements (three are those of functionals that match molecular beams, one of them RPBE), the mean absolute error was 0.41 eV (46% of the mean size) in rev-vdW-DF2, 0.50 (55%) in r²SCAN+rVV10, 0.35 (39%) in optB88-vdW and 0.16 (18%) in RPBE. On average rev-vdW-DF2 put the 7 from the gas 0.56 eV (77%) too low, the 5 splittings on the surface 0.29 eV (31%) too low and the 3 recombinations 0.28 eV (22%) too high. In rev-vdW-DF2, 29 differences between them of over 0.2 eV (0.87 on average) were 58% off, and 86% had the right sign. So rev-vdW-DF2 missed our pass mark (0.2 eV and 25%, with differences under 50% off and 85% right in sign). RPBE met it. Trends between faces are barely tested. No measured case had a halogen, a precursor or a large ligand, or was on Mo or a silicide.", "Against 9 binding energies of H, O and small molecules on Ru, Rh and Ir, derived from measurements, the mean absolute error was 0.33 eV (29% of the mean size) in rev-vdW-DF2, 0.49 (43%) in r²SCAN+rVV10, 0.33 (29%) in optB88-vdW and 0.29 (25%) in RPBE. In rev-vdW-DF2, all of them were too strong. RPBE's error is mostly that of NH₃ and two alkanes, which it binds too weakly or not at all. In rev-vdW-DF2, 7 differences between them of over 0.2 eV (0.61 on average) were 25% off, and 100% had the right sign. So rev-vdW-DF2 missed our pass mark (0.2 eV and 25%, with differences under 50% off and 85% right in sign). Trends between faces are barely tested. No measured case had a halogen, a precursor or a large ligand, or was on Mo or a compound."], "this_network": {"fragments": 63, "steps": {"with a saddle": 86, "with an estimated top": 3}, "layers": 14}, "how_steps_are_given": "Each functional's list is the reaction energy and the barrier (electronic, in eV), and log10 of the rate constant per second at 200, 300 and 400 °C. All are for the bare face, and count from reactants that lie apart, so crowding changes them. A rate is the constant times each reactant's coverage, and a landing's is for one site at its dose's pressure. The bonds and the prefactor are rev-vdW-DF2's, and the prefactor goes with the electronic barrier at 300 °C. The lists of fastest steps rank only scissions, chosen transfers and desorption, and not additions or most other reverse steps, which may be faster.", "cycle": {"simulation": "rev-vdW-DF2's at 400 °C", "outcome": "self-limited growth", "its last cycle's balance for each Rh atom, to two figures, without traces but with side reactions, which an endless supply of gas can make huge": "Rh(C2H4)2Cp(g) + 8.9 NH3(g) → Rh(s) + 1.1 C2H4(g) + 6.8 HCN(g) + 14 H2(g) + 1.1 N2(g)", "route": "One closed route along that cycle's net flows, for one unit of Rh. Others run beside it, so its net reaction needn't be the balance.", "net": {"reaction": "Rh(C2H4)2Cp(g) + 9 NH3(g) → Rh(s) + 9 HCN(g) + 31/2 H2(g)", "electronic energy, and free energy at 200, 300 and 400 °C with each gas at 1 bar, in eV": {"rev-vdW-DF2": [18.5, 5.86, 3.95, 2.0], "r²SCAN+rVV10": [20.75, 8.11, 6.21, 4.26], "optB88-vdW": [17.51, 4.87, 2.96, 1.02], "RPBE": [17.45, 4.81, 2.9, 0.96]}, "agreement": "The functionals agree on the sign at 300 °C, where they differ by up to 3.31 eV, or 83% of its mean size.", "by_other_methods": {"about": "Enthalpy at 298 K, partly from measurement. The gases and the solid's free atoms are in each method, in Gaussians, with rev-vdW-DF2's vibrations. The atoms condense by their elements' measured enthalpies of sublimation (CRC Handbook, 2000), and a compound forms from its elements in rev-vdW-DF2. It has no spin–orbit coupling, whose lowering of a heavy atom would put deposition further downhill. No rate or simulation uses it. Against the tabulated enthalpies of 12 reductions of gaseous halides and oxides by H₂, the mean absolute error was 0.46 eV (20% of the mean size) in ωB97M-V, 0.55 (23%) in ωB97M(2) and 0.35 (15%) in CCSD(T). So ωB97M-V missed our pass mark (0.5 eV and 15%). On the 26 reactions by which the slabs' methods were checked, the mean absolute error was 0.72 eV (21% of the mean size) in ωB97M-V, 0.85 (25%) in ωB97M(2) and 0.32 (9.4%) in CCSD(T). On the 3 that burn ligands, the mean absolute error was 1.68 eV (2.7% of the mean size) in ωB97M-V, 1.68 (2.7%) in ωB97M(2) and 0.32 (2.1%) in CCSD(T) (on the 1 that gave a value). No scored case had Rh or Ir.", "enthalpy_at_25_°C_eV": {"CCSD(T)": 14.28, "ωB97M-V": 15.1, "ωB97M(2)": 14.95}}}, "doses": [{"dose": "Rh(C2H4)2Cp", "sum": "Rh(C2H4)2Cp(g) → Rh(s) + 9/4 CCHCHC* + 17/4 H2(g)", "steps": [{"step": "Rh(C2H4)2Cp(g) → Rh(C2H4)2(Cp)*", "rev-vdW-DF2": [-1.41, 0.0, 3.7, 3.7, 3.7], "r²SCAN+rVV10": [-1.77, 0.0, 3.7, 3.7, 3.7], "optB88-vdW": [-1.38, 0.0, 3.7, 3.7, 3.7], "RPBE": [0.27, 0.27, -3.8, -3.2, -2.7]}, {"step": "Rh(C2H4)2(Cp)* → Rh(C2H4)2* + (Cp)*", "note": "Its top isn't a converged saddle, but is held where a learned potential's was.", "rev-vdW-DF2": [-1.89, 0.54, 8.0, 8.9, 9.6], "r²SCAN+rVV10": [-2.1, 0.61, 7.2, 8.3, 9.0], "optB88-vdW": [-1.87, 0.51, 8.3, 9.2, 9.8], "RPBE": [-1.26, 0.46, 8.8, 9.6, 10.2], "log10_prefactor": 13.7}, {"step": "Rh(C2H4)2* → Rh(C2H4)* + C2H4*", "rev-vdW-DF2": [-0.11, 0.09, 11.3, 11.4, 11.5], "r²SCAN+rVV10": [-0.08, 0.11, 11.2, 11.4, 11.5], "optB88-vdW": [-0.11, 0.11, 11.2, 11.3, 11.4], "RPBE": [-0.23, 0.16, 10.7, 10.9, 11.1], "bonds_at_the_saddle": "Rh–C 2.60 Å", "log10_prefactor": 12.3}, {"step": "(Cp)* → cyclo[CCHCHCHCH]* + H*", "rev-vdW-DF2": [0.69, 1.13, 2.8, 4.7, 6.0], "r²SCAN+rVV10": [0.66, 1.16, 2.6, 4.5, 5.9], "optB88-vdW": [0.74, 1.19, 2.3, 4.2, 5.6], "RPBE": [0.74, 1.19, 2.3, 4.2, 5.6], "bonds_at_the_saddle": "C–H 1.71 Å", "log10_prefactor": 14.7}, {"step": "cyclo[CCHCHCHCH]* → CHCHCHCHC*", "rev-vdW-DF2": [-0.57, 0.85, 4.3, 5.8, 6.9], "r²SCAN+rVV10": [-0.67, 0.87, 4.1, 5.6, 6.7], "optB88-vdW": [-0.51, 0.9, 3.8, 5.4, 6.5], "RPBE": [-0.5, 0.89, 3.9, 5.4, 6.6], "bonds_at_the_saddle": "C–C 1.98 Å", "log10_prefactor": 13.3}, {"step": "CHCHCHCHC* → CCHCHCHC* + H*", "rev-vdW-DF2": [-0.23, 0.39, 10.6, 11.1, 11.6], "r²SCAN+rVV10": [-0.3, 0.35, 11.0, 11.5, 11.9], "optB88-vdW": [-0.21, 0.42, 10.2, 10.8, 11.3], "RPBE": [-0.27, 0.37, 10.8, 11.3, 11.7], "bonds_at_the_saddle": "C–H 1.50 Å", "log10_prefactor": 14.5}, {"step": "CCHCHCHC* → CHCHCHC* + C*", "rev-vdW-DF2": [0.58, 1.68, -4.7, -1.6, 0.5], "r²SCAN+rVV10": [0.44, 1.68, -4.7, -1.7, 0.5], "optB88-vdW": [0.71, 1.69, -4.8, -1.8, 0.4], "RPBE": [0.76, 1.72, -5.2, -2.0, 0.2], "bonds_at_the_saddle": "C–C 2.31 Å", "log10_prefactor": 13.1}, {"step": "CHCHCHC* → CCHCHC* + H*", "rev-vdW-DF2": [-0.25, 0.33, 10.8, 11.2, 11.5], "r²SCAN+rVV10": [-0.31, 0.3, 11.0, 11.4, 11.7], "optB88-vdW": [-0.21, 0.38, 10.2, 10.7, 11.1], "RPBE": [-0.23, 0.36, 10.4, 10.9, 11.3], "bonds_at_the_saddle": "C–H 1.57 Å", "log10_prefactor": 14.1}, {"step": "Rh(C2H4)* → Rh* + C2H4*", "rev-vdW-DF2": [0.35, 0.52, 6.8, 7.7, 8.4], "r²SCAN+rVV10": [0.32, 0.46, 7.4, 8.2, 8.8], "optB88-vdW": [0.35, 0.52, 6.7, 7.7, 8.3], "RPBE": [0.61, 0.83, 3.4, 4.9, 6.0], "bonds_at_the_saddle": "Rh–C 2.78 Å", "log10_prefactor": 12.3}, {"step": "C2H4* → CH2CH* + H*", "times": "2", "rev-vdW-DF2": [-0.07, 0.45, 9.0, 9.5, 9.9], "r²SCAN+rVV10": [-0.17, 0.44, 9.0, 9.6, 10.0], "optB88-vdW": [0.08, 0.56, 7.8, 8.6, 9.1], "RPBE": [0.13, 0.62, 7.2, 8.1, 8.7], "bonds_at_the_saddle": "C–H 1.61 Å", "log10_prefactor": 13.5}, {"step": "CH2CH* → C2H2* + H*", "times": "3/4", "rev-vdW-DF2": [-0.42, 0.22, 11.4, 11.7, 11.9], "r²SCAN+rVV10": [-0.46, 0.21, 11.4, 11.7, 11.9], "optB88-vdW": [-0.37, 0.27, 10.8, 11.2, 11.5], "RPBE": [-0.35, 0.28, 10.8, 11.1, 11.4], "bonds_at_the_saddle": "C–H 1.50 Å", "log10_prefactor": 13.6}, {"step": "CH2CH* → CH2C* + H*", "times": "5/4", "rev-vdW-DF2": [-0.48, 0.13, 12.3, 12.5, 12.6], "r²SCAN+rVV10": [-0.53, 0.12, 12.4, 12.6, 12.6], "optB88-vdW": [-0.44, 0.17, 11.9, 12.1, 12.2], "RPBE": [-0.45, 0.15, 12.1, 12.3, 12.4], "bonds_at_the_saddle": "C–H 1.48 Å", "log10_prefactor": 13.6}, {"step": "C2H2* → 2 CH*", "times": "3/4", "rev-vdW-DF2": [-0.46, 0.68, 6.0, 7.1, 8.0], "r²SCAN+rVV10": [-0.57, 0.65, 6.3, 7.4, 8.2], "optB88-vdW": [-0.4, 0.73, 5.4, 6.7, 7.6], "RPBE": [-0.4, 0.72, 5.5, 6.8, 7.7], "bonds_at_the_saddle": "C–C 2.31 Å", "log10_prefactor": 13.1}, {"step": "CH2C* → CHC* + H*", "times": "5/4", "rev-vdW-DF2": [0.33, 1.2, 2.2, 4.2, 5.6], "r²SCAN+rVV10": [0.25, 1.17, 2.6, 4.5, 5.8], "optB88-vdW": [0.46, 1.34, 0.8, 3.0, 4.6], "RPBE": [0.49, 1.34, 0.8, 3.0, 4.6], "bonds_at_the_saddle": "C–H 1.48 Å", "log10_prefactor": 14.8}, {"step": "CHC* + CH* → CHCHC*", "times": "5/4", "rev-vdW-DF2": [0.07, 1.21, 0.1, 2.3, 3.9], "r²SCAN+rVV10": [0.16, 1.35, -1.4, 1.2, 2.9], "optB88-vdW": [0.0, 1.17, 0.5, 2.7, 4.2], "RPBE": [0.01, 1.19, 0.3, 2.5, 4.1], "bonds_at_the_saddle": "C–C 2.00 Å", "log10_prefactor": 13.0}, {"step": "CH* → C* + H*", "times": "1/4", "rev-vdW-DF2": [0.28, 1.03, 3.5, 5.2, 6.4], "r²SCAN+rVV10": [0.17, 0.98, 3.9, 5.6, 6.8], "optB88-vdW": [0.35, 1.09, 2.8, 4.6, 5.9], "RPBE": [0.37, 1.1, 2.7, 4.5, 5.9], "bonds_at_the_saddle": "C–H 1.61 Å", "log10_prefactor": 14.2}, {"step": "CHCHC* + C* → CCHCHC*", "times": "5/4", "rev-vdW-DF2": [-0.54, 0.99, 2.3, 4.2, 5.5], "r²SCAN+rVV10": [-0.39, 1.15, 0.7, 2.8, 4.3], "optB88-vdW": [-0.56, 1.0, 2.2, 4.1, 5.4], "RPBE": [-0.59, 0.99, 2.4, 4.2, 5.5], "bonds_at_the_saddle": "C–C 2.08 Å", "log10_prefactor": 12.9}, {"step": "2 H* → H2*, with no saddle by assumption", "times": "17/4", "note": "Many starts of H2* fell apart as they relaxed on the learned potential PET-MAD, so the simulation lets it split and rejoin with no saddle, beside any path that has one. DFT didn't test that.", "reaction_energy_eV": {"rev-vdW-DF2": 0.57, "r²SCAN+rVV10": 0.62, "optB88-vdW": 0.53, "RPBE": 0.53}}, {"step": "H2* → H2(g)", "times": "17/4", "rev-vdW-DF2": [0.47, 0.47, 9.4, 10.2, 10.7], "r²SCAN+rVV10": [0.65, 0.65, 7.4, 8.6, 9.3], "optB88-vdW": [0.39, 0.39, 10.3, 10.9, 11.3], "RPBE": [0.22, 0.22, 12.0, 12.3, 12.6], "log10_prefactor": 14.3}, {"step": "Rh* → Rh(s)", "reaction_energy_eV": {"rev-vdW-DF2": -1.55, "r²SCAN+rVV10": -1.62, "optB88-vdW": -1.47, "RPBE": -1.36}}]}, {"dose": "NH3", "sum": "9/4 CCHCHC* + 9 NH3(g) → 9 HCN(g) + 45/4 H2(g)", "steps": [{"step": "CCHCHC* → CHCHC* + C*", "times": "9/4", "rev-vdW-DF2": [0.54, 1.53, -2.7, 0.0, 2.0], "r²SCAN+rVV10": [0.39, 1.54, -2.8, 0.0, 1.9], "optB88-vdW": [0.56, 1.56, -3.1, -0.3, 1.7], "RPBE": [0.59, 1.58, -3.3, -0.4, 1.6], "bonds_at_the_saddle": "C–C 2.08 Å", "log10_prefactor": 13.5}, {"step": "CHCHC* → CHC* + CH*", "times": "9/4", "rev-vdW-DF2": [-0.07, 1.14, 2.0, 4.1, 5.5], "r²SCAN+rVV10": [-0.16, 1.19, 1.5, 3.6, 5.1], "optB88-vdW": [0.0, 1.17, 1.7, 3.8, 5.2], "RPBE": [-0.01, 1.18, 1.6, 3.7, 5.2], "bonds_at_the_saddle": "C–C 2.00 Å", "log10_prefactor": 14.1}, {"step": "NH3(g) → NH3*", "times": "9", "rev-vdW-DF2": [-1.14, 0.0, 5.3, 5.2, 5.2], "r²SCAN+rVV10": [-1.26, 0.0, 5.3, 5.2, 5.2], "optB88-vdW": [-1.13, 0.0, 5.3, 5.2, 5.2], "RPBE": [-0.59, 0.0, 5.3, 5.2, 5.2]}, {"step": "CHC* → CH* + C*", "times": "9/4", "rev-vdW-DF2": [-0.45, 0.87, 3.6, 5.2, 6.3], "r²SCAN+rVV10": [-0.57, 0.85, 3.9, 5.4, 6.5], "optB88-vdW": [-0.45, 0.86, 3.7, 5.2, 6.3], "RPBE": [-0.42, 0.87, 3.6, 5.1, 6.3], "bonds_at_the_saddle": "C–C 2.29 Å", "log10_prefactor": 12.8}, {"step": "CH* → C* + H*", "times": "9/2", "values": "as above"}, {"step": "NH3* + N* → NH2* + NH*", "times": "9", "rev-vdW-DF2": [0.05, 1.18, 1.1, 3.0, 4.3], "r²SCAN+rVV10": [0.06, 1.26, 0.1, 2.2, 3.7], "optB88-vdW": [0.04, 1.16, 1.2, 3.1, 4.4], "RPBE": [0.16, 1.21, 0.7, 2.6, 4.0], "bonds_at_the_saddle": "N–H 1.15 Å, N–H 1.61 Å", "log10_prefactor": 13.3}, {"step": "NH2* → NH* + H*", "times": "9", "rev-vdW-DF2": [-0.28, 0.91, 5.2, 6.6, 7.6], "r²SCAN+rVV10": [-0.34, 0.91, 5.1, 6.5, 7.6], "optB88-vdW": [-0.22, 0.98, 4.4, 6.0, 7.1], "RPBE": [-0.19, 1.01, 4.0, 5.7, 6.8], "bonds_at_the_saddle": "N–H 1.41 Å", "log10_prefactor": 14.6}, {"step": "NH* → H* + N*", "times": "18", "rev-vdW-DF2": [0.08, 1.17, 2.4, 4.3, 5.7], "r²SCAN+rVV10": [-0.01, 1.18, 2.2, 4.2, 5.6], "optB88-vdW": [0.15, 1.23, 1.8, 3.8, 5.3], "RPBE": [0.13, 1.2, 2.0, 4.0, 5.4], "bonds_at_the_saddle": "N–H 1.46 Å", "log10_prefactor": 14.6}, {"step": "C* + N* → CN*", "times": "9", "rev-vdW-DF2": [0.47, 1.88, -6.2, -2.8, -0.4], "r²SCAN+rVV10": [0.58, 2.05, -8.1, -4.3, -1.6], "optB88-vdW": [0.36, 1.87, -6.2, -2.8, -0.3], "RPBE": [0.3, 1.81, -5.5, -2.2, 0.2], "bonds_at_the_saddle": "C–N 1.84 Å", "log10_prefactor": 13.7}, {"step": "CN* + H* → HCN*", "times": "9", "rev-vdW-DF2": [-0.02, 0.82, 4.6, 6.1, 7.2], "r²SCAN+rVV10": [0.11, 0.87, 4.0, 5.6, 6.8], "optB88-vdW": [-0.05, 0.84, 4.4, 5.9, 7.0], "RPBE": [-0.04, 0.81, 4.6, 6.1, 7.2], "bonds_at_the_saddle": "C–H 1.44 Å", "log10_prefactor": 13.3}, {"step": "HCN* → HCN(g)", "times": "9", "rev-vdW-DF2": [1.53, 1.53, 0.9, 3.6, 5.5], "r²SCAN+rVV10": [1.79, 1.79, -1.9, 1.4, 3.6], "optB88-vdW": [1.42, 1.42, 2.1, 4.7, 6.4], "RPBE": [0.79, 0.79, 8.8, 10.2, 11.1], "log10_prefactor": 17.1}, {"step": "2 H* → H2*, with no saddle by assumption", "times": "45/4", "values": "as above"}, {"step": "H2* → H2(g)", "times": "45/4", "values": "as above"}]}]}, "competing_reactions": {"fastest_steps_of_each_reactant_and_ligand": {"Rh(C2H4)2(Cp)*": [{"step": "Rh(C2H4)2(Cp)* → Rh(C2H4)2* + (Cp)*", "values": "as above"}, {"step": "Rh(C2H4)2(Cp)* → Rh(cyclo[CCHCHCHCH])(C2H4)2* + H*", "rev-vdW-DF2": [-1.73, 0.59, 7.9, 8.8, 9.4], "r²SCAN+rVV10": [-1.95, 0.61, 7.6, 8.6, 9.3], "optB88-vdW": [-1.64, 0.6, 7.7, 8.7, 9.3], "RPBE": [-0.91, 0.58, 8.0, 8.9, 9.5], "bonds_at_the_saddle": "C–H 1.56 Å", "log10_prefactor": 13.9}, {"step": "Rh(C2H4)2(Cp)* + H* → Rh(C2H4)2* + CpH*", "note": "Its top isn't a converged saddle, but is held where a learned potential's was.", "rev-vdW-DF2": [-1.26, 0.9, 3.9, 5.5, 6.7], "r²SCAN+rVV10": [-1.38, 1.0, 2.8, 4.6, 5.9], "optB88-vdW": [-1.32, 0.87, 4.2, 5.8, 6.9], "RPBE": [-0.73, 0.64, 6.6, 7.8, 8.6], "log10_prefactor": 13.5}, {"step": "Rh(C2H4)2(Cp)* → Rh(C2H4)2Cp(g)", "rev-vdW-DF2": [1.41, 1.41, 2.7, 5.2, 6.9], "r²SCAN+rVV10": [1.77, 1.77, -1.2, 2.0, 4.2], "optB88-vdW": [1.38, 1.38, 3.0, 5.5, 7.2], "RPBE": [-0.27, 0.0, 13.0, 13.1, 13.1], "log10_prefactor": 17.6}], "NH3*": [{"step": "NH3* → NH3(g)", "rev-vdW-DF2": [1.14, 1.14, 4.3, 6.2, 7.5], "r²SCAN+rVV10": [1.26, 1.26, 3.0, 5.1, 6.5], "optB88-vdW": [1.13, 1.13, 4.4, 6.2, 7.5], "RPBE": [0.59, 0.59, 10.1, 11.0, 11.6], "log10_prefactor": 16.2}, {"step": "NH3* + NH* → 2 NH2*", "rev-vdW-DF2": [0.42, 1.15, 1.4, 3.3, 4.6], "r²SCAN+rVV10": [0.39, 1.19, 1.0, 2.9, 4.3], "optB88-vdW": [0.41, 1.15, 1.4, 3.3, 4.6], "RPBE": [0.48, 1.18, 1.1, 3.1, 4.4], "bonds_at_the_saddle": "N–H 1.21 Å, H–N 1.38 Å", "log10_prefactor": 13.4}, {"step": "NH3* + N* → NH2* + NH*", "values": "as above"}, {"step": "NH3* → NH2* + H*", "rev-vdW-DF2": [0.13, 1.37, -0.7, 1.6, 3.2], "r²SCAN+rVV10": [0.05, 1.38, -0.8, 1.5, 3.1], "optB88-vdW": [0.19, 1.42, -1.3, 1.1, 2.7], "RPBE": [0.29, 1.52, -2.3, 0.2, 2.0], "bonds_at_the_saddle": "N–H 1.43 Å", "log10_prefactor": 13.6}], "C2H4*": [{"step": "C2H4* → CH2CH* + H*", "values": "as above"}, {"step": "C2H4* → C2H4(g)", "rev-vdW-DF2": [1.26, 1.26, 3.3, 5.4, 6.9], "r²SCAN+rVV10": [1.49, 1.49, 0.7, 3.3, 5.1], "optB88-vdW": [1.23, 1.23, 3.6, 5.7, 7.2], "RPBE": [0.51, 0.51, 11.2, 12.0, 12.5], "log10_prefactor": 16.5}, {"step": "C2H4* → 2 CH2*", "rev-vdW-DF2": [0.23, 1.23, 0.4, 2.6, 4.1], "r²SCAN+rVV10": [0.11, 1.25, 0.2, 2.4, 3.9], "optB88-vdW": [0.42, 1.32, -0.6, 1.7, 3.4], "RPBE": [0.47, 1.39, -1.3, 1.1, 2.8], "bonds_at_the_saddle": "C–C 1.97 Å", "log10_prefactor": 13.4}], "(Cp)*": [{"step": "(Cp)* → cyclo[CCHCHCHCH]* + H*", "values": "as above"}, {"step": "(Cp)* → CHCHCHCHCH*", "rev-vdW-DF2": [0.36, 1.14, 1.6, 3.6, 5.0], "r²SCAN+rVV10": [0.31, 1.17, 1.3, 3.3, 4.8], "optB88-vdW": [0.44, 1.2, 0.9, 3.0, 4.5], "RPBE": [0.47, 1.23, 0.6, 2.8, 4.3], "bonds_at_the_saddle": "C–C 1.99 Å", "log10_prefactor": 13.6}]}, "the_precursor_alone": {"about": "One dose and purge of the precursor on the clean face at 400 °C, in rev-vdW-DF2's simulation.", "gases_given_off_less_taken_up_per_nm2": {"H2(g)": 6.1, "C2H4(g)": 2.4, "Rh(C2H4)2Cp(g)": -2.3}, "left_on_each_nm2": {"CCHCHC*": 3.1, "CCHCHCHC*": 0.63, "C*": 0.25}, "one_of_its_routes": "Rh(C2H4)2Cp(g) → Rh(s) + CCHCHCHC* + 2 C2H4(g) + H2(g)", "steps": [{"step": "Rh(C2H4)2Cp(g) → Rh(C2H4)2(Cp)*", "values": "as above"}, {"step": "Rh(C2H4)2(Cp)* → Rh(cyclo[CCHCHCHCH])(C2H4)2* + H*", "values": "as above"}, {"step": "Rh(cyclo[CCHCHCHCH])(C2H4)2* → Rh(C2H4)2* + cyclo[CCHCHCHCH]*", "rev-vdW-DF2": [0.53, 0.53, 7.2, 8.2, 8.9], "r²SCAN+rVV10": [0.51, 0.61, 6.2, 7.4, 8.2], "optB88-vdW": [0.51, 0.51, 7.9, 8.8, 9.4], "RPBE": [0.4, 0.4, 8.7, 9.5, 10.0], "bonds_at_the_saddle": "Rh–C 2.85 Å", "log10_prefactor": 12.9}, {"step": "Rh(C2H4)2* → Rh(C2H4)* + C2H4*", "values": "as above"}, {"step": "cyclo[CCHCHCHCH]* → CHCHCHCHC*", "values": "as above"}, {"step": "CHCHCHCHC* → CCHCHCHC* + H*", "values": "as above"}, {"step": "Rh(C2H4)* → Rh* + C2H4*", "values": "as above"}, {"step": "C2H4* → C2H4(g)", "times": "2", "values": "as above"}, {"step": "2 H* → H2*, with no saddle by assumption", "values": "as above"}, {"step": "H2* → H2(g)", "values": "as above"}, {"step": "Rh* → Rh(s)", "values": "as above"}]}, "by_thermodynamics": {"about": "Each reactant's most favourable overall reaction by itself or with the film, whatever its rate, among the calculated solids and this network's gases, by rev-vdW-DF2's free energy at 300 °C.", "Rh(C2H4)2Cp": {"reaction": "Rh(C2H4)2Cp(g) → Rh(s) + 23/4 C(s) + 13/4 CH4(g)", "electronic energy, and free energy at 200, 300 and 400 °C with each gas at 1 bar, in eV": {"rev-vdW-DF2": [-4.73, -6.01, -6.25, -6.48], "r²SCAN+rVV10": [-4.85, -6.12, -6.36, -6.59], "optB88-vdW": [-4.82, -6.1, -6.34, -6.57], "RPBE": [-3.99, -5.27, -5.51, -5.74]}, "agreement": "The functionals agree on the sign at 300 °C, where they differ by up to 0.85 eV, or 14% of its mean size."}, "NH3": {"reaction": "NH3(g) → 3/2 H2(g) + 1/2 N2(g)", "electronic energy, and free energy at 200, 300 and 400 °C with each gas at 1 bar, in eV": {"rev-vdW-DF2": [0.84, -0.01, -0.12, -0.24], "r²SCAN+rVV10": [0.99, 0.14, 0.03, -0.09], "optB88-vdW": [0.77, -0.08, -0.19, -0.31], "RPBE": [0.8, -0.05, -0.16, -0.28]}, "agreement": "The functionals disagree on the sign at 300 °C, where they differ by up to 0.22 eV, or 176% of its mean size."}}, "decomposition_in_the_gas": {"method": "Single points in Gaussian bases in our DFT code, on PBE0-D3(BJ) structures, for the single steps that a search with the learned potential OrbMol-v2 found likeliest. Saddles have transition-state theory's rates, and bonds that break without one a ceiling, from rejoining at every collision. The rates are for 10 Pa of the vapour in 100 Pa of N2, and are forward ones alone, so less is lost where the products rejoin. Surfaces, chains and routes of several steps aren't counted, and can be far faster. Against 5 measured rates of silanes' and aluminium alkyls' eliminations at high pressure, the rates were off by a mean factor of 18.1 in ωB97M-V, 19.8 in PBE0-D3(BJ) and 86.0 in r²SCAN-D4. As free-energy barriers, in ωB97M-V, 8 differences between them of over 0.2 eV (0.68 on average) were 29% off, and 100% had the right sign. So ωB97M-V missed our pass mark (tenfold, with differences under 50% off and 85% right in sign). No transition metal's rate was checked, nor the slowing at low pressure. These rates aren't in the simulation.", "Rh(C2H4)2Cp": {"fastest_at_400_°C": "Rh(C2H4)2Cp → Rh(C2H4)Cp + C2H4", "log10 of a ceiling on the calculated channels' forward rate per second at 200, 300 and 400 °C": {"ωB97M-V": [0.8, 3.8, 5.6], "PBE0-D3(BJ)": [-0.7, 2.6, 4.8], "r²SCAN-D4": [-1.7, 1.7, 4.1], "ωB97M(2)": [-1.8, 1.7, 4.1], "CCSD(T)": [-0.9, 2.4, 4.7]}}, "NH3": {"fastest_at_400_°C": "NH3 → NH2 + H", "log10 of a ceiling on the calculated channels' forward rate per second at 200, 300 and 400 °C": {"ωB97M-V": [-38.2, -29.6, -23.6], "PBE0-D3(BJ)": [-36.8, -28.6, -22.7], "r²SCAN-D4": [-36.3, -28.1, -22.3], "ωB97M(2)": [-38.4, -29.8, -23.8], "CCSD(T)": [-37.9, -29.4, -23.5]}}}}, "simulated_growth": {"about": "Simulated every 25 °C. Growth is the metal's atoms a nm² in the last cycle, and counts from 0.15. It's unlimited, as in chemical vapour deposition, if it's over 30 or if a dose of the precursor by itself still deposits over a quarter as much after 200 to 1,900 s of it, on the shared steps, which lack any traps or routes that this cycle's add. That deposit may then still be changing, by tenfold or more. What one reactant deposits otherwise is named at about that share, and etching is a net loss of the metal. Such rates assume an endless supply of gas. Self-limited growth needn't be saturated, since the cycle may clear the residues that stop a reactant by itself. A window is where growth is self-limited, the metal's share of the deposit is within 9 at.% of the film's, the precursor doesn't go on depositing with its residues, and no foreign solid is named. One is named only if it's favoured at the end of every dose (in unlimited growth, of the precursor's), among the elements and the incomplete set of compounds, nearly all binary, that were calculated. The face also has to hold over one atom a nm² of each of its foreign elements, even if only in whole ligands, so a solid may be favoured within a window too. Of several, the one that gains most for each of its atoms is named, though another may be more stable. Where the cycles swing, and no solid passes that test in all of them, one that passes it in over half of them is named. All four functionals put every checked deposition from a halide, a carbonyl or RuO4 too far uphill, by about half of its enthalpy's mean size, so a lack of growth, or etching, may be false even where they agree.", "doubt": "The precursor's carbon has no sink in the model's main runs, so any that stays shuts the face, and limits the growth by assumption. A lack of deposition by the precursor alone, or a window's upper end, is therefore no sign that it's stable. In the other limit, if its carbon can also become graphite with no barrier, which may be too easy, the precursor alone first goes on depositing at 350 °C in rev-vdW-DF2. Only bare C atoms and chains become graphite, so any other fragments can jam the face, and delay that by over 100 K. At 350 °C in rev-vdW-DF2 the cycles don't settle, but swing, and their mean is given. Such swings need the model's uniform layer, and may not be real. Whether rev-vdW-DF2 has a window rests on which adsorbates are assumed to crowd each other.", "rev-vdW-DF2": {"outcomes": {"50 to 325 °C": "no growth of Rh, with solid C favoured", "350 °C": "self-limited growth, with solid C favoured", "375 to 650 °C": "self-limited growth"}, "°C": [100, 150, 200, 250, 300, 350, 400], "Rh in a cycle": [0, 0, 0, 0, 0, 0.35, 2.5], "Rh from the precursor alone, with no sink for its carbon": [0.012, 0, 0, 0, 0, 0.0053, 0], "Rh from the precursor alone, if its residues can form solids, and its carbon graphite, with no barrier": [0.028, 0, 0, 0, 0, 0.2, 3.4], "where_the_layer_swings_from_cycle_to_cycle_so_that_the_last_ones'_mean_is_given": "350 °C", "C left in broken ligands by its first dose": [7.7, 14, 15, 16, 16, 16, 16], "at_325_°C_where_the_cycles_give_no_growth": {"left_on_each_nm2": {"N*": 6.1, "CCHCHC*": 4.2, "CCHCHCHC*": 0.18}, "most_limiting_step": "CCHCHCHC* → CHCHCHC* + C*, in the dose and purge of NH3. Its barrier on the bare face is 1.68 eV. Made ten times faster both ways, it raises the growth a few cycles later from 0.0025 to 0.53, the most of 5 tried that pile up no residue. Over the last 20 of 200 more cycles the mean growth is 0.53 with that haste, and 0.0013 without."}}, "r²SCAN+rVV10": {"outcomes": {"50 to 375 °C": "no growth of Rh, with solid C favoured", "400 to 650 °C": "self-limited growth"}, "°C": [100, 150, 200, 250, 300, 350, 400], "Rh in a cycle": [0, 0, 0, 0, 0, 0, 2.2], "Rh from the precursor alone, with no sink for its carbon": [0, 0.01, 0, 0, 0, 0, 0], "Rh from the precursor alone, if its residues can form solids, and its carbon graphite, with no barrier": [0, 0.0099, 0.0068, 0, 0, 0.01, 3.1], "still_changing_in_the_last_cycle": "200 °C", "C left in broken ligands by its first dose": [8.4, 13, 15, 16, 16, 16, 16], "at_375_°C_where_the_cycles_give_no_growth": {"left_on_each_nm2": {"N*": 6.3, "CCHCHC*": 4.4}, "most_limiting_step": "C* + N* → CN*, in the dose and purge of NH3. Its barrier on the bare face is 2.05 eV. Made ten times faster both ways, it raises the growth a few cycles later from 0.0047 to 0.035, the most of 24 tried that pile up no residue. Over the last 20 of 200 more cycles the mean growth is 0.033 with that haste, and 0.0047 without."}}, "optB88-vdW": {"outcomes": {"50 to 350 °C": "no growth of Rh, with solid C favoured", "375 to 650 °C": "self-limited growth"}, "°C": [100, 150, 200, 250, 300, 350, 400], "Rh in a cycle": [0, 0, 0, 0, 0, 0.087, 2.5], "Rh from the precursor alone, with no sink for its carbon": [0, 0, 0, 0, 0, 0.0054, 0], "Rh from the precursor alone, if its residues can form solids, and its carbon graphite, with no barrier": [0.0055, 0, 0, 0, 0, 0.11, 3.2], "C left in broken ligands by its first dose": [5.1, 13, 15, 16, 16, 16, 16], "at_350_°C_where_the_cycles_give_no_growth": {"left_on_each_nm2": {"N*": 5.7, "CCHCHC*": 3.8, "CCHCHCHC*": 0.35, "CN*": 0.092}, "most_limiting_step": "CCHCHCHC* → CHCHCHC* + C*, in the dose and purge of NH3. Its barrier on the bare face is 1.69 eV. Made ten times faster both ways, it raises the growth a few cycles later from 0.087 to 2.4, the most of 27 tried that pile up no residue. Over the last 20 of 200 more cycles the mean growth is 2.4 with that haste, and 0.087 without."}}, "RPBE": {"outcomes": {"50 to 650 °C": "no growth of Rh"}, "°C": [100, 150, 200, 250, 300, 350, 400], "Rh in a cycle": [0, 0, 0, 0, 0, 0, 0], "Rh from the precursor alone, with no sink for its carbon": [0, 0, 0, 0, 0, 0, 0], "Rh from the precursor alone, if its residues can form solids, and its carbon graphite, with no barrier": [0, 0, 0, 0, 0, 0, 0], "C left in broken ligands by its first dose": [0, 0, 0, 0, 0, 0, 0], "at_400_°C_where_the_cycles_give_no_growth": {"left_on_each_nm2": {"N*": 2.7}, "most_limiting_step": "Rh(C2H4)2(Cp)* → Rh(C2H4)2* + (Cp)*, in the dose and purge of Rh(C2H4)2Cp. Its barrier on the bare face is 0.46 eV. Made ten times faster both ways, it raises the growth a few cycles later from 8.6e-05 to 0.00072, the most of 26 tried that pile up no residue. Over the last 20 of 200 more cycles the mean growth is 0.00072 with that haste, and 8.6e-05 without."}}, "rev-vdW-DF2, if every adsorbate crowds every other": {"50 to 650 °C": "no growth of Rh, with solid C favoured"}}, "one_simulated_cycle": {"about": "Cycle 3 of rev-vdW-DF2's simulation at 400 °C, on each nm². Only the largest amounts are given.", "doses": [{"dose": "Rh(C2H4)2Cp", "gases_given_off_less_taken_up": {"H2(g)": 6.0, "C2H4(g)": 2.6, "Rh(C2H4)2Cp(g)": -2.5, "HCN(g)": 1.8, "N2(g)": 0.011}, "left_after_its_purge": {"CCHCHC*": 3.0, "N*": 3.0, "C*": 0.57, "CCHCHCHC*": 0.43}}, {"dose": "NH3", "gases_given_off_less_taken_up": {"H2(g)": 29, "NH3(g)": -22, "HCN(g)": 15, "N2(g)": 2.6}, "left_after_its_purge": {"N*": 4.8}}]}, "simulated_window_up_to_400_°C": {"rev-vdW-DF2": "375 to 400 °C", "r²SCAN+rVV10": "400 °C", "optB88-vdW": "375 to 400 °C", "RPBE": "none", "agreement": "The functionals disagree on whether there is one.", "rev-vdW-DF2, if every adsorbate crowds every other": "none", "what the precursor's own deposition leaves of each window if its carbon can also become graphite with no barrier": {"rev-vdW-DF2": "none", "r²SCAN+rVV10": "none", "optB88-vdW": "none"}, "caveat": "Within rev-vdW-DF2's window, a long dose of the precursor by itself favours solid C. It might go on decomposing on that solid, which the model can't show, so a real window may end far lower.", "solids_within_a_cycle": "At 400 °C rev-vdW-DF2 favours solid C after Rh(C2H4)2Cp, by 0.85 eV an atom. The model keeps such atoms on top, for another dose to remove, so a real film may be less pure, or that solid.", "self-limited growth, without the window's other conditions": {"rev-vdW-DF2": "350 to 400 °C", "r²SCAN+rVV10": "400 °C", "optB88-vdW": "375 to 400 °C", "RPBE": "none"}}}